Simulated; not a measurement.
{"formula": "CoSe2", "space_group": "Pa-3", "property": "sound speeds, the Debye temperature, and rough estimates of the thermal conductivity", "method": {"name": "Christoffel's equation for sound, starting from the crystal as relaxed in r²SCAN+D3", "program": "dft", "run_in": "r²SCAN+D3", "by_quantity": ["Debye temperature, longitudinal speed of sound, transverse speed of sound: r²SCAN+D3, from the elastic constants"], "in_general": "The elastic constants, from strained cells in the ground state's own method, give the speeds and the Debye temperature. Cahill's model gives the conductivity of a glass, and Slack's formula a rough one for the crystal, with no scattering calculated and the anharmonicity guessed from Poisson's ratio. In our test on 51 measured crystals, with r²SCAN's elastic constants, Slack's was typically off by a factor of 2.6, either way. The ground state's own program gives the stresses. Our own scripts fit the elastic constants to them, and apply the published formulas.", "caveats": ["The ground state's runs didn't search the filling of the open d or f shell, so a state of lower energy, perhaps with a gap, may have been missed."]}, "structure": {"cell": {"a": 5.842}, "sites": [["Co", "4a", 0, 0, 0], ["Se", "8c", 0.3799, 0.3799, 0.3799]], "relaxed_in": "r²SCAN+D3", "starting_structure": "a measured one from the Crystallography Open Database"}, "values": {"longitudinal_sound_speed_of_a_polycrystal_in_km/s": 4.92, "shear_sound_speed_of_a_polycrystal_in_km/s": 2.91, "Debye_mean_of_the_sound_speeds_in_km/s": 3.22, "highest_sound_speed_in_any_direction_in_km/s": 4.92, "lowest_sound_speed_in_any_direction_in_km/s": 2.9, "acoustic_impedance_of_a_polycrystal_in_MRayl": 35.5, "Debye_temperature_from_the_elastic_constants_in_K": 376, "least_lattice_thermal_conductivity_at_300_K_by_Cahill's_model_in_W/(m_K)": 0.83, "lattice_thermal_conductivity_at_300_K_by_Slack's_formula_in_W/(m_K)": null}, "notes_on_the_results": {"notes": ["Sound, from the elastic constants by the DFT code's r²SCAN+D3: in a polycrystal 4.92 km/s lengthwise and 2.91 in shear, from a bulk modulus of 93.1 GPa, a shear modulus of 61.1 GPa and a density of 7.22 g/cm³. Its acoustic impedance is 35.5 MRayl.", "The three waves' speeds in km/s are 4.91, 2.92 and 2.92 along a. Over all directions they range from 2.90 to 4.92.", "Debye temperature: 376 K, from a mean speed of 3.22 km/s, which is over the single crystal's directions and weights the slowest waves most.", "Cahill's model gives 0.83 W/(m K) at 300 K for the conductivity that its lattice would have as a glass, which is roughly the least that it could have.", "In r²SCAN+D3 it is a metal, whose electrons carry and scatter heat, so Slack's estimate is left out."]}, "run_times": {"this_calculation": ["r²SCAN+D3 relaxation in a fixed cell for the elastic constants, 3 runs (12 atoms, 12×12×12 k-mesh, spin-polarised): from 2.5 min (3 steps) to 20 min (4 steps) on 16 vCPUs, summing to 35 min."]}}